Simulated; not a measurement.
{"formula": "Sr2AlV11O22", "space_group": "Amm2", "property": "electric field gradients and quadrupole couplings", "method": {"name": "r²SCAN+U (U = 1 eV on V)", "program": "dft", "known_error": "In our tests on 74 crystals, none a known magnet or with a U, 83 quadrupole couplings lay typically 10% from the measured ones, but small ones can be far off, and in four salts with nearly degenerate d orbitals Fe's Mössbauer splittings were mostly 1.6 to 3 times too large."}, "notes": ["The gradients are for atoms at rest. Vzz is the tensor's principal value of largest size. A coupling is the size of eQVzz/h, for the isotope's tabulated quadrupole moment Q (Stone, IAEA, INDC(NDS)-0833, 2021). A site's number counts its element's sites in the structure's order.", "The gradients are those of the magnetic state, whose order, uneven filling of the orbitals or slight distortion can give a site a gradient or an asymmetry that the structure's symmetry forbids. Where it makes a site's atoms differ, the largest is given. An NQR line leaves out the hyperfine field of that order, which would split it.", "The remaining notes are on the crystal's structure and ground state.", "In our tests on oxides, the gap in r²SCAN with a U missed measured ones by 0.5 eV on average, and was about as often too wide as too narrow.", "r²SCAN+U can choose the wrong magnetic order, or give one to a crystal that really has none."], "caution": "Some of these results are doubtful; see the notes after them.", "values": {"sites": {"Sr1": {"Vzz_1e21_V_per_m2": -3.29, "asymmetry": 0.43, "isotope": "87Sr", "quadrupole_coupling_size_MHz": 24.3, "highest_NQR_line_MHz": 3.99}, "Sr2": {"Vzz_1e21_V_per_m2": -4.25, "asymmetry": 0.24, "isotope": "87Sr", "quadrupole_coupling_size_MHz": 31.3, "highest_NQR_line_MHz": 5.2}, "Al": {"Vzz_1e21_V_per_m2": 4.82, "asymmetry": 0.13, "Vzz_axis": "along a", "isotope": "27Al", "quadrupole_coupling_size_MHz": 17.1, "highest_NQR_line_MHz": 5.1}, "V1": {"Vzz_1e21_V_per_m2": -1.43, "asymmetry": 0.06, "isotope": "51V", "quadrupole_coupling_size_MHz": 1.8, "highest_NQR_line_MHz": 0.386}, "V2": {"Vzz_1e21_V_per_m2": -8.01, "asymmetry": 0.54, "isotope": "51V", "quadrupole_coupling_size_MHz": 10.1, "highest_NQR_line_MHz": 2.09}, "V3": {"Vzz_1e21_V_per_m2": -4.33, "asymmetry": 0.49, "isotope": "51V", "quadrupole_coupling_size_MHz": 5.45, "highest_NQR_line_MHz": 1.14}, "V4": {"Vzz_1e21_V_per_m2": -7.35, "asymmetry": 0.48, "isotope": "51V", "quadrupole_coupling_size_MHz": 9.24, "highest_NQR_line_MHz": 1.93}, "V5": {"Vzz_1e21_V_per_m2": -8.3, "asymmetry": 0.35, "isotope": "51V", "quadrupole_coupling_size_MHz": 10.4, "highest_NQR_line_MHz": 2.21}, "O1": {"Vzz_1e21_V_per_m2": 4.27, "asymmetry": 0.02, "isotope": "17O", "quadrupole_coupling_size_MHz": 2.64, "highest_NQR_line_MHz": 0.793}, "O2": {"Vzz_1e21_V_per_m2": -2.81, "asymmetry": 0.82, "isotope": "17O", "quadrupole_coupling_size_MHz": 1.74, "highest_NQR_line_MHz": 0.474}, "O3": {"Vzz_1e21_V_per_m2": 0.87, "asymmetry": 0.82, "isotope": "17O", "quadrupole_coupling_size_MHz": 0.537, "highest_NQR_line_MHz": 0.146}, "O4": {"Vzz_1e21_V_per_m2": -1.88, "asymmetry": 0.77, "isotope": "17O", "quadrupole_coupling_size_MHz": 1.16, "highest_NQR_line_MHz": 0.32}, "O5": {"Vzz_1e21_V_per_m2": -1.83, "asymmetry": 0.86, "isotope": "17O", "quadrupole_coupling_size_MHz": 1.13, "highest_NQR_line_MHz": 0.306}, "O6": {"Vzz_1e21_V_per_m2": -0.84, "asymmetry": 0.93, "isotope": "17O", "quadrupole_coupling_size_MHz": 0.52, "highest_NQR_line_MHz": 0.139}, "O7": {"Vzz_1e21_V_per_m2": 4.29, "asymmetry": 0.1, "isotope": "17O", "quadrupole_coupling_size_MHz": 2.65, "highest_NQR_line_MHz": 0.794}, "O8": {"Vzz_1e21_V_per_m2": 2.94, "asymmetry": 0.59, "isotope": "17O", "quadrupole_coupling_size_MHz": 1.82, "highest_NQR_line_MHz": 0.515}, "O9": {"Vzz_1e21_V_per_m2": -2.15, "asymmetry": 0.58, "isotope": "17O", "quadrupole_coupling_size_MHz": 1.33, "highest_NQR_line_MHz": 0.378}, "O10": {"Vzz_1e21_V_per_m2": -2.09, "asymmetry": 0.67, "isotope": "17O", "quadrupole_coupling_size_MHz": 1.3, "highest_NQR_line_MHz": 0.362}}}, "structure": {"cell": {"a": 13.135, "b": 5.747, "c": 10.077}, "sites": [["Sr", "2a", 0, 0, -0.0018], ["Sr", "2b", 0.5, 0, 0.3363], ["Al", "2a", 0, 0, 0.3339], ["V", "2b", 0.5, 0, 0.0007], ["V", "4c", 0.0996, 0, 0.6639], ["V", "4c", 0.2486, 0, 0.1676], ["V", "4c", 0.3963, 0, 0.6702], ["V", "8f", 0.2487, 0.2498, 0.4172], ["O", "2a", 0, 0, 0.5076], ["O", "2b", 0.5, 0, 0.8194], ["O", "4c", 0.1621, 0, 0.3382], ["O", "4c", 0.1705, 0, 0.8413], ["O", "4c", 0.3278, 0, 0.4925], ["O", "4c", 0.3345, 0, -0.0042], ["O", "4d", 0, 0.2334, 0.7448], ["O", "4e", 0.5, 0.2206, 0.5936], ["O", "8f", 0.1688, 0.2416, 0.0787], ["O", "8f", 0.3303, 0.2398, 0.2564]], "relaxed_in": "r²SCAN+U (U = 1 eV on V)", "starting_structure": "a calculated one from the Materials Project"}, "ground_state": {"method": "r²SCAN+U", "program": "dft", "energy_above_hull_meV_per_atom": 15, "magnetic_order": "antiferromagnetic"}, "notes_on_the_results": {"notes": ["By Löwdin's projections, Al's p orbital along the axis of Vzz holds 0.41 electrons, and the two across it 0.45 each on average. These counts move charge from anions to cations, so they compare only between sites with like neighbours, and to about 0.03 electron. In our tests an imbalance of under 0.2 electron followed the gradient poorly.", "Where the asymmetry is near 1, Vzz's sign and axis say little.", "The remaining notes are on the crystal's structure and ground state.", "The crystal's structure is within 0.1 Å of space group P-6m2.", "The electrons with a U may settle in several states, and this is the lowest that a search found in this cell."]}, "run_times": {"this_property": ["r²SCAN+U single point with electric field gradients (72 atoms, 126 k-points, spin-polarised): 14 min on 32 vCPUs (AMD EPYC).", "r²SCAN+U single point (72 atoms, 126 k-points, spin-polarised): 16 min on 32 vCPUs (AMD EPYC).", "Together these used 16 vCPU-hours."]}}